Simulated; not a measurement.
{"formula": "MnNb2O6", "space_group": "Pbcn", "property": "relaxed structure and ground state", "method": {"name": "r²SCANh", "program": "dft", "in_general": "The crystal is relaxed with density functional theory in a plane-wave PAW code, using r²SCANh, a hybrid of r²SCAN with a tenth of exact exchange, with spin. DFT starts from a learned potential's guess (PET-MAD or PET-OMat) where that lies near the starting structure, and from the starting structure too where the guess goes far. A few collinear magnetic orders are tried wherever a moment survives, and the relaxation keeps the starting symmetry unless such an order lowers it. All this is at 0 K, for perfectly ordered crystals, without zero-point energy, spin–orbit coupling, a Hubbard U or long-range dispersion forces. Here r²SCAN relaxes each crystal first and searches its magnetic orders. r²SCANh then relaxes it again on a coarser k-mesh, and its energy is corrected to the usual mesh by the change that r²SCAN shows between the two. That leaves an error of about 2 meV per atom in an insulator, and up to 20 in a metal. Where both functionals give a crystal no moments and a gap of over 0.15 eV, and r²SCAN shows that the coarser mesh displaces its structure, that is corrected in the same way."}, "values": {"volume_Å3_per_atom": 11.68, "density_g_per_cm3": 5.32, "formation_energy_eV_per_atom": -2.798, "band_gap_eV": 3.23, "least_direct_gap_eV": 3.26, "magnetic_order": "antiferromagnetic", "net_spin_moment_μB_per_formula_unit": 0.0, "largest_atomic_spin_moment_μB": 4.2}, "structure": {"cell": {"a": 14.411, "b": 5.762, "c": 5.063}, "sites": [["Mn", "4c", 0, 0.1757, 0.25], ["Nb", "8d", 0.1619, 0.3184, 0.7577], ["O", "8d", 0.0817, 0.1173, 0.9045], ["O", "8d", 0.0986, 0.3998, 0.4387], ["O", "8d", 0.2443, 0.3725, 0.0863]], "relaxed_in": "r²SCANh", "starting_structure": "a measured one from the Crystallography Open Database", "before_relaxation": {"space_group": "Pbcn", "cell": {"a": 14.424, "b": 5.761, "c": 5.084}, "sites": [["Mn", "4c", 0, 0.1903, 0.25], ["Nb", "8d", 0.1616, 0.3206, 0.7478], ["O", "8d", 0.0846, 0.1178, 0.9014], ["O", "8d", 0.0973, 0.3976, 0.4363], ["O", "8d", 0.2445, 0.3752, 0.0819]]}}, "measured": ["Measured at an unlisted temperature: a = 14.424 Å, b = 5.761 Å and c = 5.084 Å (Weitzel, Zeitschrift für Kristallographie 144, 238, 1976; COD 8103682). The relaxed volume is 0.5% smaller. In the measured cell, the relaxed fractional coordinates put every atom within 0.09 Å of its measured place."], "notes_on_the_results": {"notes": ["Relaxed MnNb₂O₆: space group Pbcn, 36 atoms in the primitive cell, 11.68 Å³ per atom, 5.32 g/cm³", "Neighbours: Mn has 6 O (4 at 2.14 and 2 at 2.20 Å) [MnO₆ octahedron, angles 80 to 106°]. Nb has 6 O at 1.80 to 2.31 Å [NbO₆ octahedron, uneven bonds, angles 75 to 105°]. O1 has 1 Nb at 1.80 Å and 2 Mn at 2.14 and 2.20 Å. O2 has 2 Nb at 1.91 and 2.08 Å and 1 Mn at 2.14 Å. O3 has 3 Nb (1 at 1.95, 1 at 2.07 and 1 at 2.31 Å). The shortest Mn–Mn distance is 3.24 Å, Nb–Nb 3.28 Å and Mn–Nb 3.51 Å.", "Formation energy: −2.798 eV per atom, from antiferromagnetic δ-Mn (space group Im-3m, not its usual form), bcc Nb (space group Im-3m) and O₂ molecules.", "Magnetism: antiferromagnetic, with no net moment. Spins are opposed in all of the Mn–Mn pairs at 3.24 Å and in all at 4.51 Å. The spins form alternating (101) layers, 2.4 Å apart. The moments within atomic spheres, whose radii are about 0.4 of each atom's shortest bond and so grow with it, are Mn ±4.20 μB. r²SCAN searched the magnetic orders from 11 collinear starts, and its best with opposed spins was then relaxed in r²SCANh, as were parallel spins. In r²SCANh it lies 1.4 meV per Mn below them. In r²SCAN itself, the best order with opposed spins lies 3.1 meV per Mn below parallel spins.", "r²SCAN had relaxed the crystal to 11.69 Å³ per atom.", "Band gap (r²SCANh): 3.23 eV, indirect, from the zone-boundary point k = (0.5, 0, 0.5) to a point near k = (0.33, 0, 0). The least direct gap is 3.26 eV, at a point near k = (0, 0, 0.36). On this structure r²SCAN's gap is 2.25 eV, and its least direct gap is 2.27 eV. Here k is in the reciprocal axes of the conventional cell."]}, "run_times": {"this_calculation": ["The learned potential PET-OMat, first guess at the structure, which DFT may not use (36 atoms): 9 s on 4 vCPUs (AMD EPYC).", "r²SCAN single point, 8 runs (36 atoms, spin-polarised): from 18 s (16 k-points, light settings) to 51 s (18 k-points) on 4 vCPUs, summing to 4.5 min.", "r²SCAN single point, 13 runs (spin-polarised): from 6 s (36 atoms, 18 k-points, light settings) to 3.3 min (36 atoms, 100 k-points) on 16 vCPUs, summing to 8.9 min.", "r²SCAN relaxation (36 atoms, 24 k-points, spin-polarised, 7 steps): 69 s on 16 vCPUs (Intel Xeon).", "r²SCANh single point, 2 runs (36 atoms, 18 k-points, spin-polarised): 2.0 to 3.1 min each on 16 vCPUs (AMD EPYC).", "PBEsol+U single point, 2 runs (36 atoms, 9 k-points, spin-polarised): 31 to 44 s each on 4 vCPUs (Intel Xeon).", "r²SCANh single point, 2 runs (36 atoms, 18 k-points, spin-polarised): 7.8 to 8.1 min each on 16 vCPUs.", "r²SCANh relaxation, 2 runs (36 atoms, 18 k-points, spin-polarised, 5 steps): 5.8 to 6.6 min each on 16 vCPUs (Intel Xeon).", "r²SCAN single point with band energies, 3 runs (36 atoms, 100 k-points, spin-polarised): from 44 s (bands at 7 k-points) to 67 s (bands at 48 k-points) on 16 vCPUs (AMD EPYC), summing to 3.0 min.", "r²SCANh single point with band energies (36 atoms, 18 k-points, bands at 7 k-points, spin-polarised): 3.0 min on 16 vCPUs (AMD EPYC).", "Together these used 14 vCPU-hours."]}}